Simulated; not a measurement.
{"formula": "HgO2", "space_group": "C2/m", "property": "spin–orbit splittings at the band edges", "method": {"name": "r²SCAN with spin–orbit coupling", "program": "dft", "known_error": "In our tests on 11 semiconductors with no atom heavier than tellurium, r²SCAN's split-off energies were typically 5% under the measured ones (in Carrier and Wei, arXiv:cond-mat/0403409), while its gaps are usually too narrow, and its spin splittings have had only one test against measurement (Sakano et al., arXiv:1205.3005)."}, "notes": ["The bands, and so the gap, were made self-consistent with spin–orbit coupling, with no atom moved.", "The crystal has an inversion, which with time reversal keeps every level twofold, so no band's spins are split.", "Coordinates of k are in the reciprocal axes of the conventional cell."], "caution": "The crystal's structure or ground state is in some doubt; see the notes after the results.", "structure": {"cell": {"a": 4.686, "b": 4.914, "c": 4.093, "beta": 115.04}, "sites": [["Hg", "2a", 0, 0, 0], ["O", "4i", 0.4796, 0, 0.313]], "relaxed_in": "r²SCAN+rVV10", "starting_structure": "a calculated one from the Materials Project"}, "values": {"r²SCAN_gap_without_the_coupling_eV": 0.74, "r²SCAN_gap_with_the_coupling_eV": 0.73, "valence_top_at": "zone-boundary point k = (0.5, 0.5, −0.5)", "conduction_bottom_at": "near k = (0.1, 0, −0.41)", "valence_spin_splitting_meV": 0, "valence_spin_splitting_coefficient_α_eV_Å": 0, "conduction_spin_splitting_meV": 0, "conduction_spin_splitting_coefficient_α_eV_Å": 0}, "ground_state": {"method": "r²SCAN+rVV10", "program": "dft", "energy_above_hull_meV_per_atom": 320, "magnetic_order": "none"}, "notes_on_the_results": {"notes": ["Without the coupling, neither edge is a threefold level that lies clear of the other bands, so no split-off energy is given.", "The remaining notes are on the crystal's structure and ground state.", "Another structure of this formula, a measured one (COD 1539442) in space group Pbca, lies 18 meV per atom below the crystal.", "At its size, the gap in r²SCAN+rVV10 is typically 20 to 40% too narrow, by our tests, and can be under half the real one."]}, "run_times": {"this_property": ["r²SCAN single point, 2 runs (3 atoms): 2 s (243 k-points) and 5 s (896 k-points) on 4 vCPUs.", "r²SCAN single point with band energies, 3 runs (3 atoms, 567 k-points): from 4 s (bands at 47 k-points) to 11 s (bands at 774 k-points) on 4 vCPUs (Intel Xeon), summing to 22 s.", "r²SCAN+SOC single point with band energies (3 atoms, 360 k-points, with a search for the band edges over many further k-points): 19 s on 4 vCPUs (Intel Xeon).", "Together these used 3.2 vCPU-minutes."]}}